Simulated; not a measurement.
{"formula": "Cs2TcI2Br4", "space_group": "I4/mmm", "property": "relaxed structure and formation energy", "method": {"name": "r²SCAN+rVV10", "program": "dft"}, "notes": ["A learned potential took the relaxation's first steps, and DFT finished it. No distortion of lower symmetry was looked for, except any that an order of spins or orbitals brings, so the crystal may be unstable against one.", "The values with spin–orbit coupling rest on a further run, with no atom moved and the spins started along c. All the others leave it out.", "The hull is built from a list of measured and predicted phases of these elements, in the same method. Most of those were relaxed by a learned potential and then loosely by DFT, which in a few left the potential's cell as it was.", "In our tests the cohesive energies of 22 transition metals missed by 0.4 eV per atom on average, and a compound carries its elements' errors in proportion.", "The density takes Tc's mass number as 98.", "The formation energy is relative to bcc Cs, hcp Tc, solid I₂ and solid Br₂.", "Our list of phases has no other structure of this formula, so none was compared.", "Technetium has no stable isotope, so this crystal is radioactive.", "Its gap is called direct or indirect in the zone of the magnetic cell, which is twice as large as the crystal's primitive cell and folds its bands.", "Without a U, the gap in r²SCAN+rVV10 of a compound with moments on an open d shell can be several times too narrow.", "With spin–orbit coupling a gap in r²SCAN+rVV10 is usually too narrow, so it needn't be nearer the real one than the gap without.", "r²SCAN+rVV10 can choose the wrong magnetic order, or give one to a crystal that really has none."], "values": {"formation_energy_eV_per_atom": -1.238, "energy_above_hull_meV_per_atom": 7, "cohesive_energy_eV_per_atom": 3.13, "band_gap_eV": 1.53, "gap_is_direct": true, "least_direct_gap_eV": 1.53, "density_g_per_cm3": 4.8, "volume_Å3_per_atom": 36.0, "magnetic_order": "antiferromagnetic", "kind_of_order_is_decided_in_this_method": true, "net_moment_μB_per_formula_unit": 0.0, "formation_energy_with_spin_orbit_eV_per_atom": -1.232, "band_gap_with_spin_orbit_eV": 1.29, "dimensions_of_bonding": 3, "is_polar": false, "nearest_neighbours_Å": {"Tc–Br": 2.53, "Tc–I": 2.74, "Cs–Br": 3.83}, "neighbours": {"Cs": "8 Br at 3.83 Å and 4 I at 3.92 Å [CsBr₈I₄ cuboctahedron]", "Tc": "4 Br at 2.53 Å and 2 I at 2.74 Å [TcBr₄I₂ octahedron]", "I": "1 Tc at 2.74 Å and 4 Cs at 3.92 Å", "Br": "1 Tc at 2.53 Å and 4 Cs at 3.83 Å"}, "lowest_mixture_of_other_formulas": [{"formula": "Cs2TcBr6", "space_group": "Fm-3m", "share_of_atoms": 0.667, "formation_energy_eV_per_atom": -1.366, "structure_is_by_analogy": true}, {"formula": "Cs2TcI6", "space_group": "Fm-3m", "share_of_atoms": 0.333, "formation_energy_eV_per_atom": -1.001, "structure_is_from": "the Materials Project"}], "energy_above_that_mixture_meV_per_atom": 7}, "structure": {"cell": {"a": 7.836, "c": 10.555}, "sites": [["Cs", "4d", 0, 0.5, 0.25], ["Tc", "2a", 0, 0, 0], ["I", "4e", 0, 0, 0.2597], ["Br", "8h", 0.2281, 0.2281, 0]], "relaxed_in": "r²SCAN+rVV10", "before_relaxation": {"source": "a calculated one from the Alexandria database", "space_group": "I4/mmm", "cell": {"a": 8.125, "c": 10.977}, "sites": [["Cs", "4d", 0, 0.5, 0.25], ["Tc", "2a", 0, 0, 0], ["I", "4e", 0, 0, 0.2513], ["Br", "8h", 0.2215, 0.2215, 0]]}}, "notes_on_the_results": {"on_the_method": {"known_error": "On compounds with a large volume per atom in our tests, it missed measured formation enthalpies by 0.06 eV per atom and volumes by 1.7% on average. Its competing phases and elements may have used any of our builds. Put on one zero, their energies agreed within 0.13 meV per atom in nine of ten, but about one magnetic run in fifty ended in another state."}}, "run_times": {"relaxation_and_ground_state": ["The learned potential PET-MAD, first guess at the structure, which DFT may not use (9 atoms): 12 s on 4 vCPUs (AMD EPYC).", "r²SCAN+rVV10 single point, 6 runs: from 9 s (9 atoms, 3×3×3 k-mesh, light settings) to 26 s (18 atoms, 16 k-points, spin-polarised, light settings) on 4 vCPUs, summing to 90 s.", "r²SCAN+rVV10 relaxation (9 atoms, 3×3×3 k-mesh, spin-polarised, 7 steps): 41 s on 4 vCPUs (Intel Xeon).", "r²SCAN+rVV10 relaxation, 3 runs (spin-polarised): from 10 s (9 atoms, 5×5×5 k-mesh, 2 steps) to 13 s (9 atoms, 128 k-points, 2 steps) on 16 vCPUs, summing to 36 s.", "r²SCAN+rVV10 single point with band energies, 3 runs (18 atoms, spin-polarised): from 17 s (18 k-points, bands at 10 k-points) to 24 s (64 k-points, bands at 32 k-points) on 16 vCPUs, summing to 64 s.", "r²SCAN+rVV10+SOC single point with band energies, 2 runs (18 atoms, 18 k-points): 30 s (bands at 10 k-points) and 49 s (with a search for the band edges over many further k-points) on 16 vCPUs.", "Together these used 57 vCPU-minutes."]}}